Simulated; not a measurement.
{"material": "amorphous Si₀.₅Ti₀.₅O₁.₂₂N₀.₅₂ on 4H-SiC", "family": "amorphous insulators on GaN and silicon carbide", "design": {"channel": "4H-SiC", "host": "Si", "guest": "Ti", "share": 0.5, "nitrogen": 0.3}, "what": "one periodic stack of amorphous Si₀.₅Ti₀.₅O₁.₂₂N₀.₅₂ and 4H-SiC(0001), with two interfaces", "formula": "Ti20C120H24N24O56Si140", "method": "Quenched from the melt with the learned potential PET-MAD, and partly relaxed in r²SCAN with the channel's inner planes held. The barriers use this stack's line-up, HSE06 edges for the channel, and dielectric-dependent PBE0 edges for the vibrating glass. The channel is two mirrored halves, whose backs are capped with hydrogen and face each other across a gap.", "check_against_measurements": {"summary": "Barriers for holes were compared with 18 photoemission values from three groups, mostly of simple oxides on GaN. A change of insulator within one group's values was 0.63 eV off, against 1.03 eV for predicting no change, but among the metal oxides alone it was hardly better than predicting no change. Barriers for electrons failed the same check (1.6 eV off, no better than no change), and oxynitrides, the interface's own dipole and the other properties are unchecked.", "properties": {"barrier for holes": {"bar": "missed, with an error in a change of 0.63 eV, where 0.5 was allowed and predicting no change gives 1.03", "least_change_taken_as_resolved": "0.65 eV"}}, "failed": {"barrier for electrons": "an error in a change of 1.63 eV, against a bar of 0.50 and 1.60 for predicting no change"}}, "known_limit": "Against 12 measured cases on GaN and SiC, ten of this method's conduction edges were within about 0.8 eV, as often high as low. MgO's was about 3 eV too low, and that of an oxide of Al and Ti 1.5 eV too high. So a change in the barrier for electrons between insulators was no better than predicting none.", "caveats": ["By our own rule, a cell is partly crystallised if its cations' strongest Bragg peak is over half a perfect crystal's. Glassy ones have 0.15 to 0.4 of it, and some lie between.", "The hybrid's gaps of these glasses can miss those of real films by about 2 eV either way. Silica's is 9.9 eV against a measured 8.9 (Afanas'ev and Stesmans, 2000), and MgO's barriers on GaN are 2.3 eV for holes and 0.1 for electrons, against a measured 1.2 and 2.8 (Supardan and colleagues, 2019)."], "against_photoemission": "This very pair wasn't compared. In the check's SiO₂ on 4H-SiC, the insulator's conduction edge over the channel's valence edge is 0.13 eV above one group's measured value, and the barrier for holes is 0.88 eV above one group's measured value. Nitrogen moves the valence edge, and this design may miss by another amount.", "quench_ps": 13.8, "partly_crystallised": false, "strongest_bragg_peak_of_the_cations": 0.341, "barriers_ev": {"electrons": 0.199, "holes": 1.233}, "r2scan_gap_at_one_k_point_ev": 2.092, "largest_force_left_ev_angstrom": 0.054, "structure_from_learned_potential": {"lattice_angstrom": [[9.228, 5.328, 0.0], [-9.228, 5.328, 0.0], [0.0, 0.0, 46.382]], "sites_fractional": [["Si", 0.0014, 0.5017, 0.5906], ["Si", 0.1646, 0.8338, 0.5914], ["Si", 0.9945, 0.0025, 0.5893], ["Si", 0.1641, 0.3361, 0.589], ["Si", 0.3346, 0.6691, 0.5904], ["Si", 0.3257, 0.1654, 0.591], ["Si", 0.5027, 0.5065, 0.5896], ["Si", 0.6629, 0.8394, 0.5904], ["Si", 0.4916, 0.0053, 0.5937], ["Si", 0.666, 0.3408, 0.5928], ["Si", 0.8379, 0.6795, 0.5921], ["Si", 0.8353, 0.1777, 0.5921], ["C", 0.1671, 0.6688, 0.5778], ["C", 0.3289, 0.001, 0.5773], ["C", 0.1627, 0.1691, 0.5767], ["C", 0.3333, 0.5023, 0.5769], ["C", 0.4968, 0.84, 0.5777], ["C", 0.4971, 0.3348, 0.5781], ["C", 0.6701, 0.6748, 0.5766], ["C", 0.8291, 0.0067, 0.5776], ["C", 0.6638, 0.1709, 0.58], ["C", 0.8348, 0.5072, 0.5788], ["C", 0.0015, 0.8383, 0.5773], ["C", 0.9991, 0.3372, 0.576], ["Si", 0.1669, 0.6671, 0.5367], ["Si", 0.3327, 0.9998, 0.5368], ["Si", 0.1662, 0.1669, 0.5362], ["Si", 0.3335, 0.5004, 0.5362], ["Si", 0.4993, 0.835, 0.5368], ["Si", 0.4996, 0.3332, 0.537], ["Si", 0.6679, 0.6682, 0.5364], ["Si", 0.8321, 0.0013, 0.5367], ["Si", 0.6657, 0.1672, 0.5377], ["Si", 0.8333, 0.5014, 0.5373], ["Si", 0.0001, 0.8336, 0.5365], ["Si", 0.9994, 0.3337, 0.536], ["C", 0.1667, 0.5, 0.5231], ["C", 0.3333, 0.8333, 0.5231], ["C", 0.1667, 1.0, 0.5231], ["C", 0.3333, 0.3333, 0.5231], ["C", 0.5, 0.6667, 0.5231], ["C", 0.5, 0.1667, 0.5231], ["C", 0.6667, 0.5, 0.5231], ["C", 0.8333, 0.8333, 0.5231], ["C", 0.6667, 1.0, 0.5231], ["C", 0.8333, 0.3333, 0.5231], ["C", 0.0, 0.6667, 0.5231], ["C", 0.0, 0.1667, 0.5231], ["Si", 0.1667, 0.5, 0.4823], ["Si", 0.3333, 0.8333, 0.4823], ["Si", 0.1667, 1.0, 0.4823], ["Si", 0.3333, 0.3333, 0.4823], ["Si", 0.5, 0.6667, 0.4823], ["Si", 0.5, 0.1667, 0.4823], ["Si", 0.6667, 0.5, 0.4823], ["Si", 0.8333, 0.8333, 0.4823], ["Si", 0.6667, 1.0, 0.4823], ["Si", 0.8333, 0.3333, 0.4823], ["Si", 0.0, 0.6667, 0.4823], ["Si", 0.0, 0.1667, 0.4823], ["C", 0.1667, 0.6667, 0.4687], ["C", 0.3333, 0.0, 0.4687], ["C", 0.1667, 0.1667, 0.4687], ["C", 0.3333, 0.5, 0.4687], ["C", 0.5, 0.8333, 0.4687], ["C", 0.5, 0.3333, 0.4687], ["C", 0.6667, 0.6667, 0.4687], ["C", 0.8333, 0.0, 0.4687], ["C", 0.6667, 0.1667, 0.4687], ["C", 0.8333, 0.5, 0.4687], ["C", 0.0, 0.8333, 0.4687], ["C", 0.0, 0.3333, 0.4687], ["Si", 0.1667, 0.6667, 0.428], ["Si", 0.3333, 0.0, 0.428], ["Si", 0.1667, 0.1667, 0.428], ["Si", 0.3333, 0.5, 0.428], ["Si", 0.5, 0.8333, 0.428], ["Si", 0.5, 0.3333, 0.428], ["Si", 0.6667, 0.6667, 0.428], ["Si", 0.8333, 0.0, 0.428], ["Si", 0.6667, 0.1667, 0.428], ["Si", 0.8333, 0.5, 0.428], ["Si", 0.0, 0.8333, 0.428], ["Si", 0.0, 0.3333, 0.428], ["C", 1.0, 0.5, 0.4145], ["C", 0.1667, 0.8333, 0.4145], ["C", 0.0, 0.0, 0.4145], ["C", 0.1667, 0.3333, 0.4145], ["C", 0.3333, 0.6667, 0.4145], ["C", 0.3333, 0.1667, 0.4145], ["C", 0.5, 0.5, 0.4145], ["C", 0.6667, 0.8333, 0.4145], ["C", 0.5, 1.0, 0.4145], ["C", 0.6667, 0.3333, 0.4145], ["C", 0.8333, 0.6667, 0.4145], ["C", 0.8333, 0.1667, 0.4145], ["Si", 1.0, 0.5, 0.3737], ["Si", 0.1667, 0.8333, 0.3737], ["Si", 0.0, 0.0, 0.3737], ["Si", 0.1667, 0.3333, 0.3737], ["Si", 0.3333, 0.6667, 0.3737], ["Si", 0.3333, 0.1667, 0.3737], ["Si", 0.5, 0.5, 0.3737], ["Si", 0.6667, 0.8333, 0.3737], ["Si", 0.5, 1.0, 0.3737], ["Si", 0.6667, 0.3333, 0.3737], ["Si", 0.8333, 0.6667, 0.3737], ["Si", 0.8333, 0.1667, 0.3737], ["C", 0.1667, 0.6667, 0.3601], ["C", 0.3333, 0.0, 0.3601], ["C", 0.1667, 0.1667, 0.3601], ["C", 0.3333, 0.5, 0.3601], ["C", 0.5, 0.8333, 0.3601], ["C", 0.5, 0.3333, 0.3601], ["C", 0.6667, 0.6667, 0.3601], ["C", 0.8333, 0.0, 0.3601], ["C", 0.6667, 0.1667, 0.3601], ["C", 0.8333, 0.5, 0.3601], ["C", 0.0, 0.8333, 0.3601], ["C", 0.0, 0.3333, 0.3601], ["H", 0.1667, 0.6667, 0.337], ["H", 0.3333, 0.0, 0.337], ["H", 0.1667, 0.1667, 0.337], ["H", 0.3333, 0.5, 0.337], ["H", 0.5, 0.8333, 0.337], ["H", 0.5, 0.3333, 0.337], ["H", 0.6667, 0.6667, 0.337], ["H", 0.8333, 0.0, 0.337], ["H", 0.6667, 0.1667, 0.337], ["H", 0.8333, 0.5, 0.337], ["H", 0.0, 0.8333, 0.337], ["H", 0.0, 0.3333, 0.337], ["Si", 0.9953, 0.4978, 0.9992], ["Si", 0.1658, 0.8314, 0.0007], ["Si", 0.0059, 0.0029, 0.9993], ["Si", 0.1701, 0.3294, 0.0005], ["Si", 0.3293, 0.6631, 0.003], ["Si", 0.3376, 0.1652, 0.0008], ["Si", 0.5022, 0.5022, 0.9981], ["Si", 0.6634, 0.8409, 0.9966], ["Si", 0.4944, 0.9929, 0.0035], ["Si", 0.6638, 0.3326, 0.0009], ["Si", 0.8337, 0.6662, 0.0001], ["Si", 0.835, 0.1693, 0.9977], ["C", 0.1612, 0.6637, 0.0145], ["C", 0.3309, 0.9979, 0.0152], ["C", 0.1699, 0.1651, 0.0145], ["C", 0.3354, 0.4984, 0.0136], ["C", 0.4992, 0.8299, 0.0152], ["C", 0.5, 0.336, 0.0137], ["C", 0.6665, 0.6713, 0.0111], ["C", 0.8351, 0.0018, 0.0112], ["C", 0.6655, 0.1644, 0.0128], ["C", 0.8308, 0.4981, 0.0139], ["C", 0.0002, 0.8337, 0.0129], ["C", 0.0016, 0.3335, 0.0125], ["Si", 0.165, 0.6658, 0.0547], ["Si", 0.3324, 0.9996, 0.0551], ["Si", 0.1672, 0.1663, 0.0546], ["Si", 0.3341, 0.4994, 0.0543], ["Si", 0.5006, 0.8326, 0.055], ["Si", 0.4999, 0.3345, 0.0543], ["Si", 0.6662, 0.6679, 0.0532], ["Si", 0.8336, 0.0003, 0.0532], ["Si", 0.6671, 0.1666, 0.0542], ["Si", 0.833, 0.4997, 0.0544], ["Si", 0.0002, 0.8337, 0.0541], ["Si", 0.0002, 0.3333, 0.0537], ["C", 0.1667, 0.5, 0.0677], ["C", 0.3333, 0.8333, 0.0677], ["C", 0.1667, 1.0, 0.0677], ["C", 0.3333, 0.3333, 0.0677], ["C", 0.5, 0.6667, 0.0677], ["C", 0.5, 0.1667, 0.0677], ["C", 0.6667, 0.5, 0.0677], ["C", 0.8333, 0.8333, 0.0677], ["C", 0.6667, 1.0, 0.0677], ["C", 0.8333, 0.3333, 0.0677], ["C", 0.0, 0.6667, 0.0677], ["C", 0.0, 0.1667, 0.0677], ["Si", 0.1667, 0.5, 0.1086], ["Si", 0.3333, 0.8333, 0.1086], ["Si", 0.1667, 1.0, 0.1086], ["Si", 0.3333, 0.3333, 0.1086], ["Si", 0.5, 0.6667, 0.1086], ["Si", 0.5, 0.1667, 0.1086], ["Si", 0.6667, 0.5, 0.1086], ["Si", 0.8333, 0.8333, 0.1086], ["Si", 0.6667, 1.0, 0.1086], ["Si", 0.8333, 0.3333, 0.1086], ["Si", 0.0, 0.6667, 0.1086], ["Si", 0.0, 0.1667, 0.1086], ["C", 0.1667, 0.6667, 0.1222], ["C", 0.3333, 0.0, 0.1222], ["C", 0.1667, 0.1667, 0.1222], ["C", 0.3333, 0.5, 0.1222], ["C", 0.5, 0.8333, 0.1222], ["C", 0.5, 0.3333, 0.1222], ["C", 0.6667, 0.6667, 0.1222], ["C", 0.8333, 0.0, 0.1222], ["C", 0.6667, 0.1667, 0.1222], ["C", 0.8333, 0.5, 0.1222], ["C", 0.0, 0.8333, 0.1222], ["C", 0.0, 0.3333, 0.1222], ["Si", 0.1667, 0.6667, 0.1629], ["Si", 0.3333, 0.0, 0.1629], ["Si", 0.1667, 0.1667, 0.1629], ["Si", 0.3333, 0.5, 0.1629], ["Si", 0.5, 0.8333, 0.1629], ["Si", 0.5, 0.3333, 0.1629], ["Si", 0.6667, 0.6667, 0.1629], ["Si", 0.8333, 0.0, 0.1629], ["Si", 0.6667, 0.1667, 0.1629], ["Si", 0.8333, 0.5, 0.1629], ["Si", 0.0, 0.8333, 0.1629], ["Si", 0.0, 0.3333, 0.1629], ["C", 1.0, 0.5, 0.1763], ["C", 0.1667, 0.8333, 0.1763], ["C", 0.0, 0.0, 0.1763], ["C", 0.1667, 0.3333, 0.1763], ["C", 0.3333, 0.6667, 0.1763], ["C", 0.3333, 0.1667, 0.1763], ["C", 0.5, 0.5, 0.1763], ["C", 0.6667, 0.8333, 0.1763], ["C", 0.5, 1.0, 0.1763], ["C", 0.6667, 0.3333, 0.1763], ["C", 0.8333, 0.6667, 0.1763], ["C", 0.8333, 0.1667, 0.1763], ["Si", 1.0, 0.5, 0.2171], ["Si", 0.1667, 0.8333, 0.2171], ["Si", 0.0, 0.0, 0.2171], ["Si", 0.1667, 0.3333, 0.2171], ["Si", 0.3333, 0.6667, 0.2171], ["Si", 0.3333, 0.1667, 0.2171], ["Si", 0.5, 0.5, 0.2171], ["Si", 0.6667, 0.8333, 0.2171], ["Si", 0.5, 1.0, 0.2171], ["Si", 0.6667, 0.3333, 0.2171], ["Si", 0.8333, 0.6667, 0.2171], ["Si", 0.8333, 0.1667, 0.2171], ["C", 0.1667, 0.6667, 0.2307], ["C", 0.3333, 0.0, 0.2307], ["C", 0.1667, 0.1667, 0.2307], ["C", 0.3333, 0.5, 0.2307], ["C", 0.5, 0.8333, 0.2307], ["C", 0.5, 0.3333, 0.2307], ["C", 0.6667, 0.6667, 0.2307], ["C", 0.8333, 0.0, 0.2307], ["C", 0.6667, 0.1667, 0.2307], ["C", 0.8333, 0.5, 0.2307], ["C", 0.0, 0.8333, 0.2307], ["C", 0.0, 0.3333, 0.2307], ["H", 0.1667, 0.6667, 0.2538], ["H", 0.3333, 0.0, 0.2538], ["H", 0.1667, 0.1667, 0.2538], ["H", 0.3333, 0.5, 0.2538], ["H", 0.5, 0.8333, 0.2538], ["H", 0.5, 0.3333, 0.2538], ["H", 0.6667, 0.6667, 0.2538], ["H", 0.8333, 0.0, 0.2538], ["H", 0.6667, 0.1667, 0.2538], ["H", 0.8333, 0.5, 0.2538], ["H", 0.0, 0.8333, 0.2538], ["H", 0.0, 0.3333, 0.2538], ["O", 0.0092, 0.6846, 0.9119], ["Si", 0.3213, 0.8148, 0.9533], ["O", 0.6976, 0.7702, 0.7335], ["N", 0.0913, 0.9745, 0.6692], ["N", 0.2936, 0.1399, 0.6273], ["O", 0.3241, 0.3971, 0.6675], ["O", 0.3928, 0.182, 0.7417], ["O", 0.6486, 0.8695, 0.9621], ["N", 0.6786, 0.6845, 0.8487], ["O", 0.4862, 0.2195, 0.7939], ["O", 0.5663, 0.8335, 0.8144], ["N", 0.1304, 0.4544, 0.9194], ["Ti", 0.158, 0.3117, 0.8983], ["Si", 0.5088, 0.2211, 0.944], ["Ti", 0.0259, 0.6526, 0.8738], ["N", 0.1597, 0.3248, 0.8601], ["O", 0.3907, 0.4899, 0.9125], ["O", 0.3963, 0.8383, 0.9221], ["Si", 0.0246, 0.6892, 0.7238], ["Si", 0.3941, 0.7215, 0.8095], ["O", 0.078, 0.3809, 0.814], ["Si", 0.4784, 0.4928, 0.684], ["N", 0.6709, 0.3732, 0.6293], ["Ti", 0.3337, 0.7427, 0.7089], ["O", 0.4622, 0.9606, 0.9689], ["O", 0.5666, 0.1246, 0.9281], ["Si", 0.5194, 0.301, 0.7632], ["Ti", 0.8582, 0.0197, 0.8836], ["Si", 0.6786, 0.5334, 0.6401], ["N", 0.8809, 0.0356, 0.8432], ["Ti", 0.6056, 0.2934, 0.6682], ["O", 0.8789, 0.8587, 0.8896], ["Si", 0.8496, 0.843, 0.7507], ["O", 0.9509, 0.0148, 0.7392], ["O", 0.6811, 0.9606, 0.8994], ["O", 0.7926, 0.561, 0.809], ["O", 0.9625, 0.1381, 0.7872], ["O", 0.9708, 0.4865, 0.9639], ["O", 0.3538, 0.6614, 0.6259], ["Ti", 0.3536, 0.4843, 0.7544], ["O", 0.1626, 0.8163, 0.8582], ["N", 0.1852, 0.1983, 0.7055], ["N", 0.8382, 0.6943, 0.6313], ["N", 0.2742, 0.7808, 0.6737], ["Si", 0.7606, 0.6927, 0.8819], ["O", 0.0984, 0.8595, 0.8078], ["N", 0.6283, 0.4816, 0.6751], ["O", 0.4459, 0.4122, 0.7156], ["N", 0.5107, 0.6652, 0.6764], ["O", 0.5379, 0.3786, 0.8387], ["Si", 0.6895, 0.5347, 0.8365], ["Si", 0.4032, 0.2281, 0.8221], ["O", 0.834, 0.1832, 0.9626], ["Si", 0.1638, 0.4682, 0.8428], ["O", 0.1834, 0.8269, 0.965], ["N", 0.2838, 0.5426, 0.7207], ["Si", 0.2398, 0.8986, 0.8277], ["Ti", 0.8177, 0.3334, 0.728], ["O", 0.1979, 0.7655, 0.7301], ["O", 0.9695, 0.9887, 0.6239], ["O", 0.1474, 0.3284, 0.6247], ["Ti", 0.1017, 0.6579, 0.6593], ["Ti", 0.2018, 0.206, 0.6562], ["O", 0.3466, 0.0675, 0.8368], ["Si", 0.0118, 0.3314, 0.6446], ["O", 0.8441, 0.6605, 0.9655], ["Ti", 0.0653, 0.2026, 0.8221], ["N", 0.0196, 0.2068, 0.6697], ["Si", 0.3536, 0.2265, 0.7113], ["Si", 0.9227, 0.8684, 0.65], ["O", 0.6455, 0.33, 0.9657], ["Si", 0.5311, 0.4881, 0.9261], ["Ti", 0.2814, 0.503, 0.9438], ["O", 0.2516, 0.2276, 0.8168], ["O", 0.0668, 0.5224, 0.8607], ["Ti", 0.7426, 0.8584, 0.823], ["N", 0.3447, 0.1619, 0.9632], ["O", 0.7384, 0.2899, 0.6923], ["O", 0.9936, 0.6789, 0.6886], ["O", 0.3204, 0.824, 0.8113], ["N", 0.5292, 0.5394, 0.6261], ["N", 0.1884, 0.3172, 0.9639], ["N", 0.947, 0.7556, 0.7477], ["Ti", 0.9377, 0.3336, 0.9338], ["O", 0.5036, 0.3271, 0.9201], ["O", 0.6389, 0.8278, 0.6259], ["Ti", 0.3019, 0.0006, 0.6516], ["O", 0.3214, 0.6076, 0.8365], ["O", 0.3681, 0.6242, 0.7806], ["O", 0.8599, 0.2136, 0.627], ["O", 0.8222, 0.5837, 0.8648], ["N", 0.4043, 0.1656, 0.6814], ["O", 0.0714, 0.4563, 0.6724], ["Ti", 0.591, 0.9655, 0.9323], ["Ti", 0.6489, 0.8211, 0.6992], ["N", 0.8166, 0.8845, 0.6765], ["N", 0.3148, 0.6638, 0.9666], ["O", 0.6729, 0.3198, 0.7519], ["O", 0.1891, 0.169, 0.9156], ["O", 0.0437, 0.024, 0.9644], ["N", 0.8245, 0.8282, 0.788], ["O", 0.5025, 0.5089, 0.9617], ["O", 0.8291, 0.3942, 0.9166], ["O", 0.4621, 0.0106, 0.6288], ["O", 0.9483, 0.5188, 0.7329], ["Si", 0.5037, 0.677, 0.6393], ["O", 0.9511, 0.1914, 0.906], ["Ti", 0.9297, 0.7317, 0.7896], ["Ti", 0.8547, 0.5659, 0.9335], ["Ti", 0.1302, 0.3621, 0.7035], ["N", 0.9566, 0.2615, 0.7299], ["O", 0.1913, 0.3046, 0.7581], ["O", 0.1554, 0.8171, 0.6271], ["Ti", 0.9923, 0.0499, 0.6938], ["Si", 0.1897, 0.1628, 0.9502], ["N", 0.6981, 0.6003, 0.9134], ["Si", 0.0166, 0.1851, 0.7546], ["O", 0.0195, 0.4913, 0.626], ["O", 0.4973, 0.4414, 0.7683], ["O", 0.5279, 0.8867, 0.7118]]}, "structure_after_r2scan": {"lattice_angstrom": [[9.228, 5.328, 0.0], [-9.228, 5.328, 0.0], [0.0, 0.0, 46.382]], "sites_fractional": [["Si", 0.0027, 0.4995, 0.5908], ["Si", 0.1663, 0.8317, 0.5915], ["Si", 0.9954, 0.0004, 0.5893], ["Si", 0.1647, 0.3338, 0.589], ["Si", 0.3364, 0.6669, 0.5906], ["Si", 0.3263, 0.1635, 0.5907], ["Si", 0.5037, 0.5042, 0.5896], ["Si", 0.6637, 0.837, 0.5904], ["Si", 0.4937, 0.0038, 0.5931], ["Si", 0.6673, 0.3384, 0.5926], ["Si", 0.8387, 0.6772, 0.5919], ["Si", 0.8362, 0.1751, 0.592], ["C", 0.1684, 0.6669, 0.578], ["C", 0.33, 0.9992, 0.5772], ["C", 0.163, 0.1672, 0.5766], ["C", 0.3339, 0.5001, 0.5769], ["C", 0.4979, 0.8382, 0.5777], ["C", 0.4982, 0.333, 0.578], ["C", 0.6707, 0.6729, 0.5765], ["C", 0.83, 0.0045, 0.5777], ["C", 0.6654, 0.1692, 0.5797], ["C", 0.8362, 0.5054, 0.5788], ["C", 0.0029, 0.8367, 0.5773], ["C", 0.9999, 0.3353, 0.576], ["Si", 0.1672, 0.6668, 0.5368], ["Si", 0.3327, 0.9994, 0.5367], ["Si", 0.1661, 0.1666, 0.5362], ["Si", 0.3334, 0.4998, 0.5363], ["Si", 0.4994, 0.8347, 0.5369], ["Si", 0.4996, 0.3328, 0.537], ["Si", 0.6681, 0.668, 0.5364], ["Si", 0.8321, 0.0009, 0.5367], ["Si", 0.6661, 0.1668, 0.5376], ["Si", 0.8337, 0.5011, 0.5373], ["Si", 0.0004, 0.8333, 0.5366], ["Si", 0.9996, 0.3334, 0.5361], ["C", 0.1667, 0.5, 0.5231], ["C", 0.3333, 0.8333, 0.5231], ["C", 0.1667, 1.0, 0.5231], ["C", 0.3333, 0.3333, 0.5231], ["C", 0.5, 0.6667, 0.5231], ["C", 0.5, 0.1667, 0.5231], ["C", 0.6667, 0.5, 0.5231], ["C", 0.8333, 0.8333, 0.5231], ["C", 0.6667, 1.0, 0.5231], ["C", 0.8333, 0.3333, 0.5231], ["C", 0.0, 0.6667, 0.5231], ["C", 0.0, 0.1667, 0.5231], ["Si", 0.1667, 0.5, 0.4823], ["Si", 0.3333, 0.8333, 0.4823], ["Si", 0.1667, 1.0, 0.4823], ["Si", 0.3333, 0.3333, 0.4823], ["Si", 0.5, 0.6667, 0.4823], ["Si", 0.5, 0.1667, 0.4823], ["Si", 0.6667, 0.5, 0.4823], ["Si", 0.8333, 0.8333, 0.4823], ["Si", 0.6667, 1.0, 0.4823], ["Si", 0.8333, 0.3333, 0.4823], ["Si", 0.0, 0.6667, 0.4823], ["Si", 0.0, 0.1667, 0.4823], ["C", 0.1667, 0.6667, 0.4687], ["C", 0.3333, 0.0, 0.4687], ["C", 0.1667, 0.1667, 0.4687], ["C", 0.3333, 0.5, 0.4687], ["C", 0.5, 0.8333, 0.4687], ["C", 0.5, 0.3333, 0.4687], ["C", 0.6667, 0.6667, 0.4687], ["C", 0.8333, 0.0, 0.4687], ["C", 0.6667, 0.1667, 0.4687], ["C", 0.8333, 0.5, 0.4687], ["C", 0.0, 0.8333, 0.4687], ["C", 0.0, 0.3333, 0.4687], ["Si", 0.1667, 0.6667, 0.428], ["Si", 0.3333, 0.0, 0.428], ["Si", 0.1667, 0.1667, 0.428], ["Si", 0.3333, 0.5, 0.428], ["Si", 0.5, 0.8333, 0.428], ["Si", 0.5, 0.3333, 0.428], ["Si", 0.6667, 0.6667, 0.428], ["Si", 0.8333, 0.0, 0.428], ["Si", 0.6667, 0.1667, 0.428], ["Si", 0.8333, 0.5, 0.428], ["Si", 0.0, 0.8333, 0.428], ["Si", 0.0, 0.3333, 0.428], ["C", 1.0, 0.5, 0.4145], ["C", 0.1667, 0.8333, 0.4145], ["C", 0.0, 0.0, 0.4145], ["C", 0.1667, 0.3333, 0.4145], ["C", 0.3333, 0.6667, 0.4145], ["C", 0.3333, 0.1667, 0.4145], ["C", 0.5, 0.5, 0.4145], ["C", 0.6667, 0.8333, 0.4145], ["C", 0.5, 1.0, 0.4145], ["C", 0.6667, 0.3333, 0.4145], ["C", 0.8333, 0.6667, 0.4145], ["C", 0.8333, 0.1667, 0.4145], ["Si", 1.0, 0.5, 0.3737], ["Si", 0.1667, 0.8333, 0.3737], ["Si", 0.0, 0.0, 0.3737], ["Si", 0.1667, 0.3333, 0.3737], ["Si", 0.3333, 0.6667, 0.3737], ["Si", 0.3333, 0.1667, 0.3737], ["Si", 0.5, 0.5, 0.3737], ["Si", 0.6667, 0.8333, 0.3737], ["Si", 0.5, 1.0, 0.3737], ["Si", 0.6667, 0.3333, 0.3737], ["Si", 0.8333, 0.6667, 0.3737], ["Si", 0.8333, 0.1667, 0.3737], ["C", 0.1667, 0.6667, 0.3601], ["C", 0.3333, 0.0, 0.3601], ["C", 0.1667, 0.1667, 0.3601], ["C", 0.3333, 0.5, 0.3601], ["C", 0.5, 0.8333, 0.3601], ["C", 0.5, 0.3333, 0.3601], ["C", 0.6667, 0.6667, 0.3601], ["C", 0.8333, 0.0, 0.3601], ["C", 0.6667, 0.1667, 0.3601], ["C", 0.8333, 0.5, 0.3601], ["C", 0.0, 0.8333, 0.3601], ["C", 0.0, 0.3333, 0.3601], ["H", 0.1667, 0.6667, 0.337], ["H", 0.3333, 0.0, 0.337], ["H", 0.1667, 0.1667, 0.337], ["H", 0.3333, 0.5, 0.337], ["H", 0.5, 0.8333, 0.337], ["H", 0.5, 0.3333, 0.337], ["H", 0.6667, 0.6667, 0.337], ["H", 0.8333, 0.0, 0.337], ["H", 0.6667, 0.1667, 0.337], ["H", 0.8333, 0.5, 0.337], ["H", 0.0, 0.8333, 0.337], ["H", 0.0, 0.3333, 0.337], ["Si", 0.9955, 0.4957, 0.9991], ["Si", 0.1668, 0.8297, 0.0004], ["Si", 0.0059, 0.0004, 0.9992], ["Si", 0.1696, 0.3271, 0.0002], ["Si", 0.3298, 0.6615, 0.0026], ["Si", 0.3383, 0.163, 0.0009], ["Si", 0.5031, 0.5002, 0.998], ["Si", 0.6641, 0.8388, 0.9967], ["Si", 0.4949, 0.991, 0.0034], ["Si", 0.6641, 0.3307, 0.0008], ["Si", 0.8345, 0.6643, 0.9998], ["Si", 0.8349, 0.1667, 0.9976], ["C", 0.1616, 0.662, 0.0143], ["C", 0.3315, 0.9961, 0.0151], ["C", 0.1701, 0.1633, 0.0144], ["C", 0.3356, 0.4965, 0.0132], ["C", 0.4996, 0.8283, 0.0151], ["C", 0.5006, 0.3343, 0.0136], ["C", 0.6673, 0.6694, 0.0108], ["C", 0.8357, 0.9999, 0.0112], ["C", 0.6658, 0.1628, 0.0127], ["C", 0.8311, 0.4963, 0.0137], ["C", 0.0008, 0.8319, 0.0127], ["C", 0.0016, 0.3316, 0.0123], ["Si", 0.1649, 0.6656, 0.0545], ["Si", 0.3323, 0.9992, 0.055], ["Si", 0.1673, 0.1661, 0.0545], ["Si", 0.3341, 0.4991, 0.0542], ["Si", 0.5005, 0.8322, 0.0549], ["Si", 0.4998, 0.3341, 0.0543], ["Si", 0.6663, 0.6675, 0.0531], ["Si", 0.8336, 0.9998, 0.0531], ["Si", 0.667, 0.1661, 0.054], ["Si", 0.833, 0.4993, 0.0542], ["Si", 0.0003, 0.8333, 0.0539], ["Si", 0.0002, 0.333, 0.0536], ["C", 0.1667, 0.5, 0.0677], ["C", 0.3333, 0.8333, 0.0677], ["C", 0.1667, 1.0, 0.0677], ["C", 0.3333, 0.3333, 0.0677], ["C", 0.5, 0.6667, 0.0677], ["C", 0.5, 0.1667, 0.0677], ["C", 0.6667, 0.5, 0.0677], ["C", 0.8333, 0.8333, 0.0677], ["C", 0.6667, 1.0, 0.0677], ["C", 0.8333, 0.3333, 0.0677], ["C", 0.0, 0.6667, 0.0677], ["C", 0.0, 0.1667, 0.0677], ["Si", 0.1667, 0.5, 0.1086], ["Si", 0.3333, 0.8333, 0.1086], ["Si", 0.1667, 1.0, 0.1086], ["Si", 0.3333, 0.3333, 0.1086], ["Si", 0.5, 0.6667, 0.1086], ["Si", 0.5, 0.1667, 0.1086], ["Si", 0.6667, 0.5, 0.1086], ["Si", 0.8333, 0.8333, 0.1086], ["Si", 0.6667, 1.0, 0.1086], ["Si", 0.8333, 0.3333, 0.1086], ["Si", 0.0, 0.6667, 0.1086], ["Si", 0.0, 0.1667, 0.1086], ["C", 0.1667, 0.6667, 0.1222], ["C", 0.3333, 0.0, 0.1222], ["C", 0.1667, 0.1667, 0.1222], ["C", 0.3333, 0.5, 0.1222], ["C", 0.5, 0.8333, 0.1222], ["C", 0.5, 0.3333, 0.1222], ["C", 0.6667, 0.6667, 0.1222], ["C", 0.8333, 0.0, 0.1222], ["C", 0.6667, 0.1667, 0.1222], ["C", 0.8333, 0.5, 0.1222], ["C", 0.0, 0.8333, 0.1222], ["C", 0.0, 0.3333, 0.1222], ["Si", 0.1667, 0.6667, 0.1629], ["Si", 0.3333, 0.0, 0.1629], ["Si", 0.1667, 0.1667, 0.1629], ["Si", 0.3333, 0.5, 0.1629], ["Si", 0.5, 0.8333, 0.1629], ["Si", 0.5, 0.3333, 0.1629], ["Si", 0.6667, 0.6667, 0.1629], ["Si", 0.8333, 0.0, 0.1629], ["Si", 0.6667, 0.1667, 0.1629], ["Si", 0.8333, 0.5, 0.1629], ["Si", 0.0, 0.8333, 0.1629], ["Si", 0.0, 0.3333, 0.1629], ["C", 1.0, 0.5, 0.1763], ["C", 0.1667, 0.8333, 0.1763], ["C", 0.0, 0.0, 0.1763], ["C", 0.1667, 0.3333, 0.1763], ["C", 0.3333, 0.6667, 0.1763], ["C", 0.3333, 0.1667, 0.1763], ["C", 0.5, 0.5, 0.1763], ["C", 0.6667, 0.8333, 0.1763], ["C", 0.5, 1.0, 0.1763], ["C", 0.6667, 0.3333, 0.1763], ["C", 0.8333, 0.6667, 0.1763], ["C", 0.8333, 0.1667, 0.1763], ["Si", 1.0, 0.5, 0.2171], ["Si", 0.1667, 0.8333, 0.2171], ["Si", 0.0, 0.0, 0.2171], ["Si", 0.1667, 0.3333, 0.2171], ["Si", 0.3333, 0.6667, 0.2171], ["Si", 0.3333, 0.1667, 0.2171], ["Si", 0.5, 0.5, 0.2171], ["Si", 0.6667, 0.8333, 0.2171], ["Si", 0.5, 1.0, 0.2171], ["Si", 0.6667, 0.3333, 0.2171], ["Si", 0.8333, 0.6667, 0.2171], ["Si", 0.8333, 0.1667, 0.2171], ["C", 0.1667, 0.6667, 0.2307], ["C", 0.3333, 0.0, 0.2307], ["C", 0.1667, 0.1667, 0.2307], ["C", 0.3333, 0.5, 0.2307], ["C", 0.5, 0.8333, 0.2307], ["C", 0.5, 0.3333, 0.2307], ["C", 0.6667, 0.6667, 0.2307], ["C", 0.8333, 0.0, 0.2307], ["C", 0.6667, 0.1667, 0.2307], ["C", 0.8333, 0.5, 0.2307], ["C", 0.0, 0.8333, 0.2307], ["C", 0.0, 0.3333, 0.2307], ["H", 0.1667, 0.6667, 0.2538], ["H", 0.3333, 0.0, 0.2538], ["H", 0.1667, 0.1667, 0.2538], ["H", 0.3333, 0.5, 0.2538], ["H", 0.5, 0.8333, 0.2538], ["H", 0.5, 0.3333, 0.2538], ["H", 0.6667, 0.6667, 0.2538], ["H", 0.8333, 0.0, 0.2538], ["H", 0.6667, 0.1667, 0.2538], ["H", 0.8333, 0.5, 0.2538], ["H", 0.0, 0.8333, 0.2538], ["H", 0.0, 0.3333, 0.2538], ["O", 0.0155, 0.675, 0.913], ["Si", 0.3232, 0.813, 0.9529], ["O", 0.7062, 0.7605, 0.7339], ["N", 0.0941, 0.9696, 0.6687], ["N", 0.2946, 0.1373, 0.627], ["O", 0.3268, 0.3921, 0.6677], ["O", 0.3969, 0.1692, 0.741], ["O", 0.6497, 0.8665, 0.962], ["N", 0.6905, 0.6721, 0.8484], ["O", 0.4907, 0.202, 0.7936], ["O", 0.5753, 0.8182, 0.8143], ["N", 0.1364, 0.4533, 0.9184], ["Ti", 0.1699, 0.3086, 0.8984], ["Si", 0.5099, 0.2167, 0.9439], ["Ti", 0.0352, 0.6353, 0.8753], ["N", 0.1647, 0.3107, 0.8599], ["O", 0.3906, 0.4813, 0.9121], ["O", 0.3998, 0.8358, 0.9218], ["Si", 0.0307, 0.6775, 0.7243], ["Si", 0.4026, 0.7072, 0.81], ["O", 0.0916, 0.3654, 0.8129], ["Si", 0.4806, 0.4852, 0.6842], ["N", 0.6728, 0.3692, 0.6292], ["Ti", 0.3395, 0.7332, 0.7098], ["O", 0.4631, 0.9581, 0.9686], ["O", 0.5703, 0.1218, 0.9279], ["Si", 0.5227, 0.2854, 0.7631], ["Ti", 0.8655, 0.012, 0.8847], ["Si", 0.6812, 0.5293, 0.6403], ["N", 0.8868, 0.0214, 0.8439], ["Ti", 0.6115, 0.2886, 0.668], ["O", 0.8847, 0.8495, 0.8898], ["Si", 0.8573, 0.8302, 0.7515], ["O", 0.9599, 0.0021, 0.7396], ["O", 0.6872, 0.9541, 0.8997], ["O", 0.803, 0.5465, 0.8094], ["O", 0.9707, 0.1231, 0.7877], ["O", 0.9725, 0.4828, 0.9635], ["O", 0.358, 0.6579, 0.6259], ["Ti", 0.3585, 0.472, 0.7546], ["O", 0.1712, 0.7991, 0.8594], ["N", 0.1893, 0.1898, 0.7044], ["N", 0.8404, 0.6909, 0.6311], ["N", 0.2792, 0.7638, 0.6743], ["Si", 0.7691, 0.6824, 0.8822], ["O", 0.1071, 0.845, 0.809], ["N", 0.631, 0.4746, 0.6751], ["O", 0.448, 0.402, 0.7156], ["N", 0.5177, 0.6589, 0.6765], ["O", 0.5507, 0.3629, 0.8388], ["Si", 0.7014, 0.5213, 0.8371], ["Si", 0.4138, 0.2118, 0.8227], ["O", 0.8347, 0.178, 0.9623], ["Si", 0.1708, 0.4534, 0.8421], ["O", 0.1856, 0.825, 0.9646], ["N", 0.2888, 0.5315, 0.7207], ["Si", 0.248, 0.8822, 0.8289], ["Ti", 0.8221, 0.3202, 0.7277], ["O", 0.2035, 0.7544, 0.7309], ["O", 0.9711, 0.9851, 0.6239], ["O", 0.1477, 0.3233, 0.6248], ["Ti", 0.1066, 0.6519, 0.6598], ["Ti", 0.2026, 0.2013, 0.6565], ["O", 0.3581, 0.0514, 0.8374], ["Si", 0.0123, 0.3255, 0.6447], ["O", 0.8462, 0.6565, 0.9652], ["Ti", 0.0753, 0.1866, 0.8226], ["N", 0.0239, 0.2023, 0.6696], ["Si", 0.3573, 0.2171, 0.7111], ["Si", 0.9264, 0.8647, 0.6499], ["O", 0.6466, 0.3279, 0.9654], ["Si", 0.5335, 0.4824, 0.926], ["Ti", 0.2845, 0.4999, 0.9439], ["O", 0.2614, 0.2104, 0.8174], ["O", 0.0685, 0.5062, 0.8582], ["Ti", 0.7516, 0.8454, 0.8236], ["N", 0.346, 0.1592, 0.9631], ["O", 0.7452, 0.2818, 0.6916], ["O", 0.001, 0.6752, 0.6893], ["O", 0.3276, 0.8079, 0.8121], ["N", 0.532, 0.5354, 0.6261], ["N", 0.1868, 0.3128, 0.9633], ["N", 0.9516, 0.7405, 0.7485], ["Ti", 0.9434, 0.3251, 0.9334], ["O", 0.5025, 0.3202, 0.9197], ["O", 0.6406, 0.8238, 0.6259], ["Ti", 0.3071, 0.0011, 0.6503], ["O", 0.3309, 0.5908, 0.8364], ["O", 0.3757, 0.6139, 0.7803], ["O", 0.8602, 0.2093, 0.627], ["O", 0.8342, 0.5739, 0.8656], ["N", 0.4096, 0.1617, 0.6805], ["O", 0.0712, 0.4477, 0.6729], ["Ti", 0.5956, 0.9628, 0.9324], ["Ti", 0.6554, 0.8124, 0.6999], ["N", 0.8216, 0.8824, 0.6765], ["N", 0.3154, 0.6612, 0.966], ["O", 0.6768, 0.3076, 0.7512], ["O", 0.1905, 0.1614, 0.9157], ["O", 0.0439, 0.0202, 0.9644], ["N", 0.8346, 0.8156, 0.7887], ["O", 0.5014, 0.5049, 0.9612], ["O", 0.8364, 0.3872, 0.9161], ["O", 0.4658, 0.0108, 0.6283], ["O", 0.9557, 0.5051, 0.732], ["Si", 0.5072, 0.6728, 0.6396], ["O", 0.9592, 0.1875, 0.906], ["Ti", 0.9386, 0.7184, 0.7905], ["Ti", 0.8617, 0.557, 0.9345], ["Ti", 0.1343, 0.3556, 0.7036], ["N", 0.9569, 0.2434, 0.7299], ["O", 0.1957, 0.2918, 0.7568], ["O", 0.162, 0.8159, 0.6273], ["Ti", 0.9956, 0.0428, 0.6944], ["Si", 0.1905, 0.1579, 0.9504], ["N", 0.7007, 0.5905, 0.9131], ["Si", 0.0205, 0.1721, 0.7551], ["O", 0.0221, 0.4867, 0.6261], ["O", 0.5003, 0.4251, 0.7682], ["O", 0.5349, 0.8772, 0.7121]]}, "definitions": "The barrier for holes is the channel's valence edge less the insulator's, and that for electrons is the insulator's conduction edge less the channel's. By our own rule, the glass's valence edge passes over one filled level for every 20 anions, which in oxides usually puts it 0.2 to 0.7 eV under the highest, and with nitrogen can put it further. Its conduction edge passes over up to as many empty levels that are spread over fewer than ten atoms.", "run_times": ["r²SCAN and HSE06 on the channel's crystal (8 atoms): 8 s on 16 vCPUs (Intel Xeon).", "melt, quench and vibrations of the glass with PET-MAD, 6 runs (115 atoms): 1,496 to 3,101 s each on 4 vCPUs (AMD EPYC).", "r²SCAN relaxation of the glass in the DFT code, 6 runs (115 atoms): 349 to 1,073 s each on 16 vCPUs (Intel Xeon).", "levels of the glass in the DFT code, once with HSE06 and twice with dielectric-dependent PBE0, 6 runs (115 atoms): 582 to 804 s each on 16 vCPUs (Intel Xeon).", "melt and quench of the insulator on the channel with PET-MAD, 10 runs (288 atoms): 1,147 to 1,792 s each on 16 vCPUs (AMD EPYC).", "r²SCAN relaxation of the stack in the DFT code, 10 runs (384 atoms): 195 to 836 s each on 16 vCPUs (Intel Xeon)."]}